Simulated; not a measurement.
{"formula": "SrTa2F11", "space_group": "Ibam", "property": "magnetic moments under pressure", "method": {"name": "r²SCAN, from cells of slightly less and more volume with the shape and atoms relaxed, at 0 K", "program": "dft", "known_error": "In our tests of r²SCAN on three strongly magnetic metals, the net moment's fall with pressure was within 12% of the measured one in two of them, but three times too small in YFe₂, and in 29 crystals whose d ln m/d ln V was 1 or more, another meta-GGA found no magnetic order in half, and typically differed by a factor of two in the rest."}, "notes": ["The values leave out spin–orbit coupling.", "The remaining notes are on the crystal's structure and ground state.", "Without a U, r²SCAN can turn an insulating oxide or halide with moments into a metal.", "r²SCAN can give a metal moments that are too large, or that the real one lacks, and can choose the wrong order."], "caution": "Some of these results are doubtful; see the notes after them.", "values": {"log_moment_slope_with_log_volume": 0.02, "hydrostatic_bulk_modulus_GPa": 57.6}, "structure": {"cell": {"a": 7.664, "b": 9.99, "c": 11.226}, "sites": [["Sr", "4a", 0, 0, 0.25], ["Ta", "8j", 0.1314, 0.3202, 0], ["F", "4d", 0.5, 0, 0], ["F", "8j", 0.1358, 0.7169, 0], ["F", "16k", 0.0965, 0.1922, 0.128], ["F", "16k", 0.2445, 0.076, 0.3803]], "relaxed_in": "r²SCAN", "starting_structure": "a guess, made by putting other elements into a known structure and scaling its cell"}, "ground_state": {"method": "r²SCAN", "program": "dft", "energy_above_hull_meV_per_atom": 59, "magnetic_order": "ferromagnetic", "kind_of_order_is_decided_in_this_method": false}, "notes_on_the_results": {"notes": ["With 2% less and more volume (steps of 0.02 in ln V), and the shape and atoms relaxed, in the same magnetic order, the pressure changes by +1.20 and −1.10 GPa, which is a bulk modulus of 57.6 GPa. Each 1% of volume changes a by 0.15%, b by 0.12% and c by 0.73%.", "The integral of the spin density's size, which is 0.08 μB per atom, changes by −0.05% when squeezed and by +0.04% when stretched, so d ln m/d ln V is 0.02. The net moment doesn't change.", "Its elastic constants didn't settle whether the structure is mechanically stable, and these results are for it with its symmetry kept.", "The remaining notes are on the crystal's structure and ground state.", "The magnetic order is undecided, since the lowest states are too close to rank with confidence."]}, "run_times": {"this_property": ["r²SCAN relaxation in a fixed cell, 6 runs (28 atoms, 256 k-points, spin-polarised): from 57 s (2 steps) to 2.9 min (5 steps) on 16 vCPUs (Intel Xeon), summing to 11 min."]}}